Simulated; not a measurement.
{"formula": "BaIrAuSb2", "space_group": "P4/nmm", "property": "plasma frequency and Fermi velocity", "method": {"name": "r²SCAN+rVV10", "program": "The DFT code and BoltzTraP2 26.3.1", "known_error": "In our tests on 28 metals, its plasma frequencies missed the measured ones by 13% in the median and were mostly too high, most of all in the magnets Fe and FeSn, at 1.7 and 2.6 times the measured."}, "notes": ["BoltzTraP2 interpolated the bands from 1702 irreducible k-points. The sums over the Fermi surface are at 300 K, without spin–orbit coupling. The plasma frequency is Drude's, unscreened. All electrons are taken to have one mean free path λ, which isn't calculated. Correlations that make electrons heavier are left out."], "values": {"plasma_frequency_eV": 4.52, "rms_fermi_velocity_1e5_m_per_s": 7.11, "resistivity_times_mean_free_path_1e-16_ohm_m2": 17.9, "lowest_plasma_frequency_eV": 3.39, "highest_plasma_frequency_eV": 4.99, "resistivity_times_mean_free_path_along_best_axis_1e-16_ohm_m2": 14.9, "resistivity_times_mean_free_path_along_worst_axis_1e-16_ohm_m2": 29.7}, "structure": {"origin_choice": 2, "cell": {"a": 4.786, "c": 10.625}, "sites": [["Ba", "2c", 0.25, 0.25, 0.2475], ["Ir", "2c", 0.25, 0.25, 0.6087], ["Au", "2a", 0.75, 0.25, 0], ["Sb", "2b", 0.75, 0.25, 0.5], ["Sb", "2c", 0.25, 0.25, 0.8545]], "relaxed_in": "r²SCAN+rVV10", "starting_structure": "a calculated one from the Open Quantum Materials Database"}, "ground_state": {"method": "r²SCAN+rVV10", "program": "dft", "energy_above_hull_meV_per_atom": 63, "magnetic_order": "none"}, "notes_on_the_results": {"notes": ["The plasma frequency is 4.99 eV in the ab plane and 3.39 along c, with a root mean square of 4.52. On their own k-mesh, these sums have 0.38 states per eV and atom at the Fermi level.", "The resistivity times λ is 14.9 × 10⁻¹⁶ Ω m² in the ab plane and 29.7 along c, with a harmonic mean of 17.9.", "The remaining notes are on the crystal's structure and ground state.", "The crystal's relaxation began in space group P2_1/m with 10 atoms in the primitive cell, and ended within 0.03 Å of the higher symmetry of space group P4/nmm."]}, "run_times": {"this_property": ["r²SCAN+rVV10 single point with band energies, 8 runs (10 atoms, 196 k-points): from 18 s (bands at 646 k-points) to 52 s (bands at 320 k-points) on 16 vCPUs, summing to 3.9 min.", "BoltzTraP2, band interpolation and Boltzmann transport, 4 runs (10 atoms, 6 bands): from 4 s (88 irreducible k-points) to 14 s (1,702 irreducible k-points) on 4 vCPUs (Intel Xeon), summing to 30 s.", "Together these used 64 vCPU-minutes."]}}